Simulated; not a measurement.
{"formula": "Rb3La2AcSe6", "space_group": "C2/m", "property": "electric field gradients and quadrupole couplings", "method": {"name": "r²SCAN+rVV10", "program": "dft", "known_error": "In our tests on 74 crystals, 83 quadrupole couplings of various elements lay typically 10% from the measured ones, and within 25% four times in five, though small ones can be far off."}, "notes": ["The gradients are for atoms at rest. Vzz is the tensor's principal value of largest size. A coupling is the size of eQVzz/h, for the isotope's tabulated quadrupole moment Q (Stone, IAEA, INDC(NDS)-0833, 2021). A site's number counts its element's sites in the structure's order.", "We haven't compared a gradient at Ac with measurement, so the known error doesn't cover it.", "The values leave out spin–orbit coupling.", "The remaining notes are on the crystal's structure and ground state.", "The gap in r²SCAN+rVV10 is typically 20 to 30% too narrow, by our tests.", "With spin–orbit coupling a gap in r²SCAN+rVV10 is usually too narrow, so it needn't be nearer the real one than the gap without."], "caution": "Some of these results are doubtful; see the notes after them.", "values": {"sites": {"Rb1": {"Vzz_1e21_V_per_m2": -3.51, "asymmetry": 0.02, "isotope": "87Rb", "quadrupole_coupling_size_MHz": 11.3, "highest_NQR_line_MHz": 5.66}, "Rb2": {"Vzz_1e21_V_per_m2": -3.41, "asymmetry": 0.02, "isotope": "87Rb", "quadrupole_coupling_size_MHz": 11.0, "highest_NQR_line_MHz": 5.51}, "La": {"Vzz_1e21_V_per_m2": 3.95, "asymmetry": 0.0, "Vzz_axis": "at 57° to its shortest bond (to Se)", "isotope": "139La", "quadrupole_coupling_size_MHz": 19.7, "highest_NQR_line_MHz": 4.22}, "Ac": {"Vzz_1e21_V_per_m2": 12.4, "asymmetry": 0.0}, "Se1": {"Vzz_1e21_V_per_m2": -0.83, "asymmetry": 0.85}, "Se2": {"Vzz_1e21_V_per_m2": -0.81, "asymmetry": 0.78}}}, "structure": {"cell": {"a": 7.771, "b": 13.461, "c": 8.305, "beta": 108.19}, "sites": [["Rb", "2a", 0, 0, 0], ["Rb", "4g", 0, 0.3343, 0], ["La", "4h", 0, 0.1667, 0.5], ["Ac", "2d", 0, 0.5, 0.5], ["Se", "4i", 0.2284, 0, 0.7068], ["Se", "8j", 0.2393, 0.3297, 0.7069]], "relaxed_in": "r²SCAN+rVV10", "starting_structure": "a calculated one from the Alexandria database"}, "ground_state": {"method": "r²SCAN+rVV10", "program": "dft", "energy_above_hull_meV_per_atom": 2, "magnetic_order": "none"}, "notes_on_the_results": {"notes": ["Where the asymmetry is near 1, Vzz's sign and axis say little."]}, "run_times": {"this_property": ["r²SCAN+rVV10 single point with electric field gradients (12 atoms, 100 k-points): 32 s on 16 vCPUs (Intel Xeon)."]}}